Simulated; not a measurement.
{"formula": "Cr5Te6Se2", "space_group": "C2/m", "property": "relaxed structure and formation energy", "method": {"name": "r²SCAN", "program": "dft", "known_error": "On magnetic metals in our tests, it missed measured formation enthalpies by 0.08 eV per atom and volumes by 2% on average. Its competing phases and elements may have used any of our builds. Put on one zero, their energies agreed within 0.13 meV per atom in nine of ten, but about one magnetic run in fifty ended in another state."}, "notes": ["A learned potential took the relaxation's first steps, and DFT finished it. No distortion of lower symmetry was looked for, except any that an order of spins or orbitals brings, so the crystal may be unstable against one.", "The values with spin–orbit coupling rest on a further run, with no atom moved and the spins started along c. All the others leave it out.", "The hull is built from a list of measured and predicted phases of these elements, in the same method. Most of those were relaxed by a learned potential and then loosely by DFT, which in a few left the potential's cell as it was.", "In our tests the cohesive energies of 22 transition metals missed by 0.4 eV per atom on average, and a compound carries its elements' errors in proportion.", "The states at the Fermi level are averaged over about 0.1 eV.", "A label such as Cr1 counts that element's sites, in the structure's order.", "Without a U, r²SCAN can turn an insulating sulfide or selenide with moments into a metal, as r²SCAN did GaV₄S₈ in our tests, though most such metals had no gap in HSE06 either.", "r²SCAN can give a metal moments that are too large, or that the real one lacks, and can choose the wrong order.", "r²SCAN's large moments on Cr made several metals' volumes over 5% too large in our tests."], "values": {"formation_energy_eV_per_atom": -0.53, "energy_above_hull_meV_per_atom": 10, "cohesive_energy_eV_per_atom": 3.31, "band_gap_eV": 0.0, "states_at_fermi_level_per_eV_per_atom": 0.3, "unenhanced_sommerfeld_coefficient_mJ_per_K2_per_mol_of_atoms": 0.71, "density_g_per_cm3": 6.07, "volume_Å3_per_atom": 24.91, "magnetic_order": "ferromagnetic", "kind_of_order_is_decided_in_this_method": true, "net_moment_μB_per_formula_unit": 14.39, "formation_energy_with_spin_orbit_eV_per_atom": -0.529, "band_gap_with_spin_orbit_eV": 0.0, "states_at_fermi_level_with_spin_orbit_per_eV_per_atom": 0.28, "dimensions_of_bonding": 3, "is_polar": false, "nearest_neighbours_Å": {"Cr–Se": 2.48, "Cr–Te": 2.73}, "neighbours": {"Cr1": "6 Te (2 at 2.73 and 4 at 2.74 Å) [CrTe₆ octahedron]", "Cr2": "2 Se at 2.48 Å (92° apart) and 4 Te (2 at 2.74 and 2 at 2.81 Å) [CrSe₂Te₄ octahedron, angles 79 to 95°]", "Cr3": "1 Se at 2.48 Å and 5 Te (2 at 2.74, 2 at 2.76 and 1 at 2.80 Å) [CrSeTe₅ octahedron, angles 84 to 97°]", "Te1": "4 Cr (1 at 2.73, 1 at 2.80 and 2 at 2.81 Å)", "Te2": "4 Cr (3 at 2.74 and 1 at 2.76 Å)", "Se": "3 Cr at 2.48 Å"}, "shortest_distances_of_other_pairs_Å": {"Cr–Cr": 3.24}, "lowest_mixture_of_other_formulas": [{"formula": "Cr5Te8", "space_group": "C2/m", "share_of_atoms": 0.714, "formation_energy_eV_per_atom": -0.444, "structure_is_from": "the Materials Project"}, {"formula": "Cr2Se3", "space_group": "R-3", "share_of_atoms": 0.256, "formation_energy_eV_per_atom": -0.834, "structure_is_from": "the Materials Project"}, {"formula": "CrTe3", "space_group": "P2_1/c", "share_of_atoms": 0.029, "formation_energy_eV_per_atom": -0.293, "structure_is_from": "the Materials Project"}], "energy_above_that_mixture_meV_per_atom": 10}, "structure": {"cell": {"a": 12.368, "b": 7.804, "c": 8.989, "beta": 131.72}, "sites": [["Cr", "2a", 0, 0, 0], ["Cr", "4h", 0, 0.2785, 0.5], ["Cr", "4i", 0.2717, 0, 0.0211], ["Te", "4i", 0.0225, 0, 0.3238], ["Te", "8j", 0.2097, 0.2484, 0.1729], ["Se", "4i", 0.4696, 0, 0.6678]], "relaxed_in": "r²SCAN", "before_relaxation": {"source": "a calculated one from the Open Quantum Materials Database", "space_group": "C2/m", "cell": {"a": 12.204, "b": 7.745, "c": 8.93, "beta": 131.58}, "sites": [["Cr", "2a", 0, 0, 0], ["Cr", "4h", 0, 0.282, 0.5], ["Cr", "4i", 0.2717, 0, 0.0237], ["Te", "4i", 0.0234, 0, 0.3255], ["Te", "8j", 0.2085, 0.2511, 0.1734], ["Se", "4i", 0.4663, 0, 0.6687]]}}, "notes_on_the_results": {"notes": ["Through its 6 Te, Cr1 shares faces with 2 Cr, and corners with 12 Cr (Cr–Te–Cr 126 to 128°). Through its 4 Te and 2 Se, Cr2 shares edges with 6 Cr, and corners with 4 Cr (Cr–Te–Cr 128°). Through its 5 Te and 1 Se, Cr3 shares a face with 1 Cr, edges with 6 Cr, and corners with 2 Cr (Cr–Te–Cr 126°).", "The formation energy is relative to antiferromagnetic bcc Cr, trigonal Te and trigonal Se.", "Learned potentials relaxed some other structures of this formula and put them higher, and DFT didn't calculate them. The nearest is in space group P3m1, and is estimated to lie about 90 meV per atom higher.", "The relaxed crystal is itself among the listed phases, one from OQMD."]}, "run_times": {"relaxation_and_ground_state": ["The learned potential PET-OMat, first guess at the structure, which DFT may not use (13 atoms): 10 s on 4 vCPUs (AMD EPYC).", "r²SCAN single point (13 atoms, 32 k-points, spin-polarised): 23 s on 4 vCPUs (Intel Xeon).", "r²SCAN single point, 28 runs (spin-polarised): from 14 s (13 atoms, 150 k-points, light settings) to 54 s (26 atoms, 144 k-points) on 16 vCPUs (AMD EPYC), summing to 12 min.", "r²SCAN relaxation, 2 runs (spin-polarised, 5 steps): 30 s (13 atoms, 5×5×5 k-mesh) and 60 s (26 atoms, 64 k-points) on 16 vCPUs (AMD EPYC).", "r²SCAN single point with band energies (13 atoms, 288 k-points, bands at 213 k-points, spin-polarised): 66 s on 16 vCPUs (AMD EPYC).", "r²SCAN single point with density of states (13 atoms, 60 k-points, 480-point k-mesh for the density of states, spin-polarised): 39 s on 16 vCPUs (AMD EPYC).", "r²SCAN+SOC single point with density of states (13 atoms, 60 k-points, 480-point k-mesh for the density of states): 75 s on 16 vCPUs (AMD EPYC).", "Together these used 4.3 vCPU-hours."]}}